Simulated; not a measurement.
{"formula": "Na3BiPu2Se6", "space_group": "C2/m", "property": "relaxed structure and formation energy", "method": {"name": "r²SCAN+rVV10", "program": "dft", "known_error": "On compounds of Pa to Cm in our tests, with or without rVV10, it missed over 50 measured formation enthalpies by 0.07 to 0.08 eV per atom and 147 volumes by 2.2% on average."}, "notes": ["A learned potential took the relaxation's first steps, and DFT finished it. No distortion of lower symmetry was looked for, except any that an order of spins or orbitals brings, so the crystal may be unstable against one.", "The values with spin–orbit coupling rest on a further run, with no atom moved and the spins started along c. All the others leave it out. With Pa to Cm we haven't tested the coupling's effect on the formation energy against measurement, and it can differ much between functionals and between programs.", "The hull is built from a list of measured and predicted phases of these elements, in the same method. Most of those were relaxed by a learned potential and then loosely by DFT, which in a few left the potential's cell as it was.", "In our tests the cohesive energies of Th to Cm missed by up to 1 eV per atom.", "Without spin–orbit coupling, which lowers free atoms of Tl, Pb, Bi and Po, the cohesive energy is too high.", "The density takes Pu's mass number as 244.", "A label such as Na1 counts that element's sites, in the structure's order.", "The formation energy is relative to bcc Na, rhombohedral Bi, distorted δ-Pu (not its usual form, antiferromagnetic in r²SCAN+rVV10, unlike the real metal) and trigonal Se.", "Our list of phases has no other structure of this formula, so none was compared.", "A partly filled 5f shell has several states in r²SCAN, and a calculation can end in one that is up to 0.1 eV per atom above the lowest, with another gap and another ranking of the magnetic orders.", "The moments on plutonium are the spins alone, without the orbital moment, which opposes the spin and is usually as large or larger. The real moments on plutonium, and their order, may be quite different, or they may vanish. With five 5f electrons plutonium's real moment is about 1 μB at most, and with six it is zero, so a larger spin here doesn't mean a larger real moment.", "Plutonium has no stable isotope, so this crystal is radioactive.", "Its gap is called direct or indirect in the zone of the magnetic cell, which is 4 times as large as the crystal's primitive cell and folds its bands. r²SCAN puts the filled 5f levels of plutonium too high and the empty ones too low, so the real gap may be much wider than r²SCAN's.", "With spin–orbit coupling a gap in r²SCAN+rVV10 is usually too narrow, so it needn't be nearer the real one than the gap without.", "r²SCAN+rVV10 can choose the wrong magnetic order, or give one to a crystal that really has none."], "caution": "Some of these results are doubtful; see the notes after them.", "structure": {"cell": {"a": 7.309, "b": 12.652, "c": 7.273, "beta": 109.51}, "sites": [["Na", "2a", 0, 0, 0], ["Na", "4g", 0, 0.3365, 0], ["Bi", "2d", 0, 0.5, 0.5], ["Pu", "4h", 0, 0.1671, 0.5], ["Se", "4i", 0.2443, 0, 0.738], ["Se", "8j", 0.2473, 0.3328, 0.7389]], "relaxed_in": "r²SCAN+rVV10", "before_relaxation": {"source": "a calculated one from the Alexandria database", "space_group": "C2/m", "cell": {"a": 7.315, "b": 12.668, "c": 7.407, "beta": 109.18}, "sites": [["Na", "2a", 0, 0, 0], ["Na", "4g", 0, 0.3373, 0], ["Bi", "2d", 0, 0.5, 0.5], ["Pu", "4h", 0, 0.1671, 0.5], ["Se", "4i", 0.2379, 0, 0.733], ["Se", "8j", 0.2477, 0.3303, 0.7335]]}}, "values": {"formation_energy_eV_per_atom": -1.463, "energy_above_hull_meV_per_atom": 0, "cohesive_energy_eV_per_atom": 3.93, "band_gap_eV": 0.85, "gap_is_direct": true, "least_direct_gap_eV": 0.85, "density_g_per_cm3": 6.49, "volume_Å3_per_atom": 26.42, "magnetic_order": "antiferromagnetic", "kind_of_order_is_decided_in_this_method": true, "net_moment_μB_per_formula_unit": 0.0, "formation_energy_with_spin_orbit_eV_per_atom": -1.422, "band_gap_with_spin_orbit_eV": 0.66, "dimensions_of_bonding": 3, "is_polar": false, "nearest_neighbours_Å": {"Pu–Se": 2.93, "Bi–Se": 2.94, "Na–Se": 3.0}, "neighbours": {"Na1": "6 Se at 3.02 Å [NaSe₆ octahedron]", "Na2": "6 Se (2 at 3.00, 2 at 3.03 and 2 at 3.04 Å) [NaSe₆ octahedron]", "Bi": "6 Se at 2.94 Å [BiSe₆ octahedron]", "Pu": "6 Se at 2.93 Å [PuSe₆ octahedron]", "Se1": "2 Pu at 2.93 Å, 1 Bi at 2.94 Å and 3 Na (2 at 3.00 and 1 at 3.02 Å)", "Se2": "2 Pu at 2.93 Å, 1 Bi at 2.94 Å and 3 Na (1 at 3.02, 1 at 3.03 and 1 at 3.04 Å)"}, "lowest_mixture_of_other_formulas": [{"formula": "NaPuSe2", "space_group": "R-3m", "share_of_atoms": 0.667, "formation_energy_eV_per_atom": -1.763, "structure_is_by_analogy": true}, {"formula": "NaBiSe2", "space_group": "R-3m", "share_of_atoms": 0.333, "formation_energy_eV_per_atom": -0.859, "structure_is_from": "the Materials Project"}], "energy_above_that_mixture_meV_per_atom": -2}, "notes_on_the_results": {"notes": ["Through its 6 Se, each Na shares edges with 6 Na, 2 Bi and 4 Pu, and corners with 2 Bi and 4 Pu. Through its 6 Se, Bi shares edges with 6 Na and 6 Pu, and corners with 6 Na. Through its 6 Se, Pu shares edges with 6 Na, 3 Bi and 3 Pu, and corners with 6 Na.", "In its magnetic order, a distortion shifts atoms by up to 0.01 Å, which is averaged out in the structure that is given.", "Spin–orbit coupling changes the gap by at most a third, and on average narrows the direct gaps by under a third of the least one, so the bands are taken not to be inverted by it. Its band edges weren't searched for again with spin–orbit coupling, so its gap with that may be too wide."]}, "run_times": {"relaxation_and_ground_state": ["The learned potential PET-OMat, first guess at the structure, which DFT may not use (12 atoms): 9 s on 4 vCPUs (AMD EPYC).", "r²SCAN+rVV10 single point, 4 runs (12 atoms, spin-polarised): from 1.7 min (36 k-points, light settings) to 2.0 min (40 k-points, light settings) on 4 vCPUs (AMD EPYC), summing to 7.6 min.", "r²SCAN+rVV10 single point, 17 runs (spin-polarised): from 36 s (12 atoms, 48 k-points, light settings) to 10 min (48 atoms, 12 k-points, light settings) on 16 vCPUs, summing to 41 min.", "r²SCAN+rVV10 single point (48 atoms, 48 k-points, spin-polarised): 7.0 min on 32 vCPUs (Intel Xeon).", "r²SCAN+rVV10 relaxation, 3 runs (spin-polarised): from 2.7 min (12 atoms, 4×4×4 k-mesh, 6 steps) to 10 min (48 atoms, 16 k-points, 5 steps) on 16 vCPUs, summing to 17 min.", "r²SCAN+rVV10 single point with band energies, 2 runs (48 atoms, 48 k-points, spin-polarised): 5.8 min (bands at 45 k-points) and 9.7 min (bands at 28 k-points) on 32 vCPUs.", "r²SCAN+rVV10 single point with band energies (48 atoms, 12 k-points, bands at 9 k-points, spin-polarised): 25 min on 16 vCPUs (Intel Xeon).", "r²SCAN+rVV10+SOC single point with band energies (48 atoms, 12 k-points, bands at 9 k-points): 3.4 h on 16 vCPUs (Intel Xeon).", "Together these used 89 vCPU-hours."]}}